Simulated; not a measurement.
{"formula": "AsSBr", "space_group": "P2_1/c", "property": "lattice thermal conductivity", "of": {"temperature_K": 600}, "method": {"name": "the phonons' Boltzmann equation with three-phonon, four-phonon and isotope scattering, and wave-like tunnelling between branches, on forces from r²SCAN+rVV10", "program": "The DFT code, phono3py 4.13 and FourPhonon 1.3, with our own scripts for the force constants", "known_error": "In our test of r²SCAN+rVV10 near 300 K on 14 crystals of layers or chains, and none of molecules, it was typically a factor of 1.4 from the measured value, and mostly too high."}, "notes": ["The crystal is taken as perfectly ordered, and any mixing of its elements on one kind of site, as in a solid solution, would usually lower the conductivity, and greatly if their masses differ widely.", "The conductivity is a mean over directions, for the perfect lattice as it is at 0 K, whether or not that survives to this temperature.", "The force constants were fitted to the forces in 118 randomly displaced supercells, with Born charges found by perturbation theory with r²SCAN.", "The strongest bonds set the cubic forces' share, which says little of a loosely held atom.", "The carriers' medians are weighted by the heat that each mode carries, and that of the free path needn't be the product of the other two. These medians follow whichever modes still carry the heat, so more scattering can raise them.", "Branches are counted from the lowest at each wavevector.", "The phonons' mesh has 765 wavevectors, and a listed mode's share of the heat is that of all its equivalent wavevectors together. The modes nearest Γ also stand for the longer waves that the mesh misses, so their shares, and those of the lowest frequencies, depend on the mesh. The four-phonon rates are sampled at random, so the lifetime and share of a mode that is scattered mostly that way can be far off.", "Tunnelling between branches is in the conductivity, and is left out of the shares of the heat and of the medians.", "Wavevectors q are in the reciprocal axes of the conventional cell.", "The remaining notes are on the crystal's structure and ground state.", "The gap in r²SCAN+rVV10 is typically 20 to 30% too narrow, by our tests."], "caution": "Some of these results are doubtful; see the notes after them.", "structure": {"cell": {"a": 8.374, "b": 4.098, "c": 12.841, "beta": 134.98}, "sites": [["As", "4e", 0.0032, 0.1555, 0.3615], ["S", "4e", 0.2191, 0.0388, 0.3192], ["Br", "4e", 0.3052, 0.4824, 0.5789]], "relaxed_in": "r²SCAN+rVV10", "starting_structure": "a calculated one from the Open Quantum Materials Database"}, "values": {"conductivity_W_per_m_K": 0.52, "conductivity_by_axis_W_per_m_K": {"a": null, "b": 0.72, "c": null}, "principal_conductivities_W_per_m_K": [null, null, 0.72], "isotopically_pure_conductivity_W_per_m_K": 0.52, "conductivity_in_100_nm_grains_W_per_m_K": 0.48, "frequency_below_which_heat_is_carried_in_100_nm_grains_cm-1": {"50%": 35, "90%": 130}, "percent_of_heat_by_the_lowest_three_branches_in_100_nm_grains": 64, "lattice_thermal_diffusivity_mm2_per_s": 0.33, "isochoric_heat_capacity_MJ_per_m3_K": 1.56, "heat_carriers": {"median_free_path_nm": 4.7, "median_speed_km_per_s": 1.4, "median_lifetime_ps": 3.2, "percent_of_heat_capacity_that_carries_half_the_heat": 1.9}, "frequency_below_which_heat_is_carried_cm-1": {"50%": 32, "90%": 94}, "percent_of_heat_by_frequency_cm-1": {"0 to 25": 36, "25 to 50": 39, "50 to 75": 11, "75 to 100": 4, "100 to 125": 0, "125 to 150": 1, "150 to 175": 1, "175 to 200": 1, "200 to 225": 1, "over 225": 4}, "percent_of_heat_by_branch": {"1": 22, "2": 24, "3": 21, "4": 6, "5": 5, "6": 4, "7 to 36": 17}, "modes_that_carry_the_most_heat": [{"branch": 3, "at": "q = (1/9, 0, −2/9)", "equivalent_wavevectors": 2, "frequency_cm-1": 18, "speed_km_per_s": 3.0, "lifetime_ps": 12, "percent_of_heat": 1.9}, {"branch": 3, "at": "q = (1/9, 1/17, −2/9)", "equivalent_wavevectors": 4, "frequency_cm-1": 21, "speed_km_per_s": 2.8, "lifetime_ps": 8.8, "percent_of_heat": 1.9}, {"branch": 3, "at": "q = (1/9, 0, −1/45)", "equivalent_wavevectors": 2, "frequency_cm-1": 14, "speed_km_per_s": 2.4, "lifetime_ps": 14, "percent_of_heat": 1.4}, {"branch": 3, "at": "q = (1/9, 1/17, −1/45)", "equivalent_wavevectors": 4, "frequency_cm-1": 18, "speed_km_per_s": 2.6, "lifetime_ps": 7.0, "percent_of_heat": 1.3}, {"branch": 3, "at": "q = (0, 0, 1/5)", "equivalent_wavevectors": 2, "frequency_cm-1": 21, "speed_km_per_s": 2.8, "lifetime_ps": 10.0, "percent_of_heat": 1.3}, {"branch": 2, "at": "q = (1/9, 0, −2/9)", "equivalent_wavevectors": 2, "frequency_cm-1": 10, "speed_km_per_s": 1.8, "lifetime_ps": 21, "percent_of_heat": 1.2}, {"branch": 2, "at": "q = (0, 1/17, 0)", "equivalent_wavevectors": 2, "frequency_cm-1": 9, "speed_km_per_s": 2.0, "lifetime_ps": 22, "percent_of_heat": 1.2}, {"branch": 3, "at": "q = (0, 1/17, 1/5)", "equivalent_wavevectors": 4, "frequency_cm-1": 25, "speed_km_per_s": 2.5, "lifetime_ps": 6.6, "percent_of_heat": 1.1}], "heat_capacity_weighted_anharmonic_linewidth_percent_of_frequency": 4.8, "that_linewidth_without_four_phonon_scattering_percent": 3.2, "cubic_forces_at_classical_thermal_displacements_percent_of_harmonic": 23, "four_phonon_percent_of_heat_carrying_phonons_scattering": 19, "tunnelling_percent_of_conductivity": 20}, "ground_state": {"method": "r²SCAN+rVV10", "program": "dft", "energy_above_hull_meV_per_atom": 0, "magnetic_order": "none"}, "notes_on_the_results": {"notes": ["The direction of the lowest principal value lies 20° from the normal to b and c.", "The lowest value by direction isn't settled, since much of it is tunnelling between modes, which this method overestimates across weakly bound layers or chains. So only the highest counts as a value. The middle principal value, 0.58, may be too high, since 23% of it is tunnelling between modes, which this method overestimates across weakly bound chains or molecules.", "The conductivity would be 27% higher without four-phonon scattering, and 4% lower in the relaxation-time approximation.", "Our own correction for the longest sound waves, which phono3py's mesh samples poorly, gives 8% of the conductivity.", "The grains' walls are taken to scatter every phonon. The conductivity in grains includes 0.10 W/(m K) of tunnelling, which was calculated again with the walls' scattering added to the modes' widths.", "Tunnelling isn't calculated again for the mean values without four-phonon scattering and with one isotope of each element, but is held at 0.10 W/(m K).", "By the fitted force constants, the lowest optical mode at Γ is 35 cm⁻¹, moving the atoms mostly along b, with 43% of its kinetic energy on Br, 40% on As and 17% on S; and the lowest mode of the waves that double the cell, at q = (1/2, 0, 1/2), is 23 cm⁻¹, moving the atoms mostly along b, with 43% of its kinetic energy on Br, 40% on As and 17% on S. Under 40 cm⁻¹ the fit can be off by tens of cm⁻¹, and can hide a weak instability. A mode can be low because its atoms are heavy, so these shares needn't show which atom is held most loosely.", "At 600 K its phonons are strongly damped. Heat then also shifts their frequencies, which is left out, and can change the value by a third or more.", "A separate calculation of its harmonic spectrum, by frozen waves, found no imaginary mode at its own wavevectors."]}, "run_times": {"this_property": ["Drawing of randomly displaced supercells: 1 s on 4 vCPUs (AMD EPYC).", "r²SCAN+rVV10 single point, 48 runs: from 12 s (48 atoms, 1 k-point) to 39 s (60 atoms, 1 k-point) on 4 vCPUs (Intel Xeon), summing to 16 min.", "r²SCAN+rVV10 single point, 74 runs: from 5 s (48 atoms, 3 k-points) to 24 s (60 atoms, 2×2×2 k-mesh) on 16 vCPUs, summing to 13 min.", "r²SCAN DFPT permittivity and Born charges with their ground state (12 atoms, 60 k-points, further k-points of its own for the field's response): 24 s on 16 vCPUs (Intel Xeon).", "phono3py and FourPhonon, phonon Boltzmann transport with three-phonon scattering and randomly sampled four-phonon processes, after a fit of force constants to given forces (12 atoms, 765 three-phonon q-points): 4.7 min on 16 vCPUs (Intel Xeon).", "Together these used 5.8 vCPU-hours."]}}